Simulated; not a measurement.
{"material": "amorphous La₁O₁.₀₉N₀.₂₇ on monolayer WS₂", "family": "amorphous insulators on monolayer channels", "design": {"channel": "WS2", "host": "La", "guest": null, "share": 0.1, "nitrogen": 0.2}, "what": "one periodic stack of amorphous La₁O₁.₀₉N₀.₂₇ and monolayer WS₂, with two interfaces", "formula": "La42W12H8N12O49S24", "method": "A stack is periodic, with one perfect trigonal prismatic sheet of 12 formula units between the two faces of a film of the insulator. The film was melted and quenched alone by the learned potential PET-MAD, with every mass set to 25 u, and four hydrogens on each face, which extra anions balance (two H₂O in an oxide). Restraints kept it within 21 Å, the anions apart, and each hydrogen on an anion near its face. That potential, with D3's dispersion, laid the sheet on the film and set the stack's height. Then r²SCAN+rVV10 relaxed its atoms for up to about eight steps at Γ, and r²SCAN at one other k-point lined up the sheet and the film's middle by the potentials at their atoms. The insulator's edges are medians over 6 cells of the glass alone, which PET-MAD quenched and r²SCAN relaxed. They are from PBE0 with 1/ε∞ of exact exchange, in one snapshot of PET-MAD's zero-point and 300 K vibrations. The sheet is cut from the 2H crystal, as r²SCAN+rVV10 relaxes that. Its edges are the free sheet's in HSE06, each moved as spin–orbit coupling moves r²SCAN's. The code is our DFT code, but for the crystal, the spin–orbit shifts and the glass's ε∞, which are VASP's.", "check_against_measurements": {"summary": "This method failed its check, against 20 barriers for holes by photoemission on MoS₂ and WS₂ of one or more layers. A change of insulator was 1.31 eV off (root mean square), where 0.5 was allowed and predicting no change gives 1.28. The values were 1.0 eV off, and the worst, one each of TiO₂ and ZnO, 2.5 eV. Three changes of channel on silica were 0.95 eV off, against 0.57. Six conduction edges by internal photoemission were from 0.4 eV too low to 1.4 eV too high. These figures are from before hydrogen was tethered to the anions in the melt. The channel's gap, which the barrier for electrons subtracts, is unchecked, as are the density, the permittivity and the bonds.", "properties": {}}, "caveats": ["The barriers rest on the dipoles of the film's faces, which the potential and the assumed amount of hydrogen set, and the standard errors leave that out. The potential feels no long-range field, and nothing keeps a film unpolarised. So a stack's barriers are for the film's middle, between faces whose own can differ by 2 eV. An insulator that is grown on a sheet may meet it quite differently, and its screening of the sheet's gap isn't included.", "A stack has a gap if r²SCAN gives it over 0.3 eV at its one k-point. The others are averaged in, and the mean is unsound if they are the majority.", "By our own rule, a cell is partly crystallised if its cations' strongest Bragg peak is over half a perfect crystal's. Glassy ones have 0.15 to 0.4 of it, and some lie between.", "The hybrid's gaps of these glasses can miss those of real films by about 2 eV either way. Silica's is 9.9 eV against a measured 8.9 (Afanas'ev and Stesmans, 2000).", "The quick quench leaves defects in some films, such as molecules of water, or silicon with under four anions."], "this_stack": {"electron_barrier_ev": null, "hole_barrier_ev": null, "r2scan_gap_at_one_k_point_ev": 0.026}, "mean_of_all_stacks": {"electron_barrier_ev": null, "hole_barrier_ev": null, "percent_with_a_gap": 0.0}, "partly_crystallised": false, "strongest_bragg_peak_of_the_cations": 0.388, "closest_pair_across_without_hydrogen": {"atoms": "S–O", "angstrom": 2.98}, "hydrogens_on_no_anion": 0, "quench_ps": 15.0, "structure_from_learned_potential": {"lattice_angstrom": [[10.97, 0.0, 0.0], [-5.485, 9.5, 0.0], [0.0, 0.0, 25.21]], "sites_fractional": [["W", 0.1634, 0.7033, 0.0659], ["S", 0.8314, 0.372, 0.0032], ["S", 0.8329, 0.3707, 0.1275], ["W", 0.332, 0.0399, 0.0659], ["S", 0.998, 0.7043, 0.0038], ["S", 0.9981, 0.7046, 0.1287], ["W", 0.1645, 0.2049, 0.0649], ["S", 0.8314, 0.8702, 0.0033], ["S", 0.8306, 0.8704, 0.1276], ["W", 0.3313, 0.538, 0.0649], ["S", 0.9979, 0.2038, 0.0023], ["S", 0.9961, 0.2027, 0.1254], ["W", 0.5001, 0.8718, 0.066], ["S", 0.1658, 0.5394, 0.0025], ["S", 0.1655, 0.5382, 0.1269], ["W", 0.4994, 0.3718, 0.0655], ["S", 0.1641, 0.0374, 0.004], ["S", 0.1631, 0.038, 0.1269], ["W", 0.6657, 0.7038, 0.0652], ["S", 0.3322, 0.372, 0.0035], ["S", 0.3317, 0.3714, 0.1274], ["W", 0.8298, 0.0361, 0.0647], ["S", 0.4983, 0.7052, 0.0031], ["S", 0.4988, 0.7027, 0.1267], ["W", 0.6651, 0.2042, 0.0653], ["S", 0.3317, 0.8715, 0.0056], ["S", 0.3315, 0.872, 0.1271], ["W", 0.832, 0.5378, 0.0661], ["S", 0.4979, 0.2047, 0.0033], ["S", 0.5, 0.2061, 0.1275], ["W", 0.9967, 0.8699, 0.0658], ["S", 0.666, 0.5375, 0.0032], ["S", 0.6657, 0.5379, 0.1277], ["W", 0.9988, 0.3717, 0.0645], ["S", 0.6632, 0.0369, 0.003], ["S", 0.6659, 0.0385, 0.1278], ["O", 0.3222, 0.7582, 0.5351], ["O", 0.3763, 0.3411, 0.4746], ["O", 0.2973, 0.492, 0.5707], ["O", 0.1074, 0.6877, 0.8694], ["La", 0.8597, 0.9242, 0.5597], ["La", 0.6466, 0.9354, 0.3058], ["La", 0.4914, 0.867, 0.465], ["O", 0.8135, 0.3521, 0.6176], ["N", 0.6666, 0.223, 0.7377], ["La", 0.5232, 0.8965, 0.6101], ["La", 0.1876, 0.2547, 0.6003], ["La", 0.4681, 0.1978, 0.51], ["O", 0.7178, 0.5746, 0.4799], ["La", 0.9081, 0.6485, 0.7177], ["La", 0.8604, 0.9525, 0.7114], ["N", 0.7185, 0.0216, 0.6628], ["N", 0.3469, 0.8365, 0.7972], ["La", 0.535, 0.5732, 0.6717], ["O", 0.1273, 0.357, 0.664], ["O", 0.587, 0.5637, 0.251], ["N", 0.9401, 0.4781, 0.5144], ["N", 0.0601, 0.9062, 0.7308], ["La", 0.5272, 0.1283, 0.3774], ["La", 0.1155, 0.1374, 0.2842], ["O", 0.7382, 0.8042, 0.3322], ["La", 0.5129, 0.5493, 0.526], ["O", 0.5077, 0.6684, 0.4478], ["O", 0.7764, 0.4666, 0.2603], ["O", 0.5498, 0.3432, 0.3628], ["La", 0.1737, 0.5833, 0.6322], ["O", 0.0668, 0.8918, 0.289], ["La", 0.764, 0.7702, 0.4222], ["O", 0.6616, 0.9982, 0.394], ["O", 0.3175, 0.1101, 0.2374], ["La", 0.3528, 0.2548, 0.8834], ["O", 0.6734, 0.2348, 0.4578], ["O", 0.8128, 0.5744, 0.7987], ["O", 0.4173, 0.4754, 0.7523], ["La", 0.2191, 0.2419, 0.7494], ["O", 0.9711, 0.1753, 0.7592], ["La", 0.3851, 0.4273, 0.3837], ["N", 0.1105, 0.1145, 0.3766], ["O", 0.6806, 0.4783, 0.6816], ["La", 0.5601, 0.2345, 0.6485], ["La", 0.8038, 0.2241, 0.54], ["O", 0.1417, 0.2159, 0.8485], ["O", 0.0469, 0.7294, 0.6074], ["La", 0.9319, 0.1914, 0.3925], ["O", 0.4138, 0.9838, 0.6677], ["O", 0.6692, 0.9389, 0.5245], ["N", 0.3559, 0.1719, 0.7997], ["O", 0.5594, 0.1074, 0.5697], ["La", 0.381, 0.5548, 0.2485], ["N", 0.0634, 0.5553, 0.7149], ["O", 0.8872, 0.1267, 0.3047], ["La", 0.1892, 0.9179, 0.8098], ["La", 0.1578, 0.4967, 0.4956], ["La", 0.5547, 0.9843, 0.7452], ["O", 0.332, 0.3432, 0.2963], ["La", 0.8732, 0.5584, 0.8801], ["N", 0.1158, 0.3665, 0.2364], ["O", 0.2385, 0.0608, 0.5521], ["O", 0.0086, 0.0236, 0.6303], ["La", 0.2441, 0.8531, 0.2517], ["O", 0.4574, 0.8179, 0.2373], ["La", 0.1712, 0.5961, 0.3564], ["La", 0.1221, 0.888, 0.382], ["O", 0.7197, 0.933, 0.8017], ["La", 0.9078, 0.1222, 0.8452], ["O", 0.8875, 0.6814, 0.3733], ["O", 0.328, 0.2214, 0.6674], ["La", 0.1452, 0.1367, 0.4722], ["La", 0.5859, 0.3619, 0.7755], ["O", 0.9246, 0.3852, 0.3606], ["O", 0.4077, 0.6355, 0.8484], ["O", 0.3378, 0.0009, 0.4488], ["La", 0.3391, 0.7735, 0.8865], ["O", 0.1623, 0.4054, 0.4127], ["N", 0.0151, 0.2141, 0.522], ["La", 0.2737, 0.609, 0.7642], ["La", 0.1446, 0.8199, 0.5151], ["O", 0.3825, 0.6145, 0.3341], ["La", 0.5362, 0.3312, 0.2668], ["O", 0.5735, 0.442, 0.8622], ["O", 0.3201, 0.8937, 0.3373], ["O", 0.3889, 0.6916, 0.6788], ["O", 0.557, 0.3847, 0.5737], ["O", 0.113, 0.6196, 0.2716], ["O", 0.6305, 0.1591, 0.2938], ["O", 0.3051, 0.0059, 0.8976], ["La", 0.8921, 0.2937, 0.699], ["N", 0.8121, 0.2924, 0.8618], ["La", 0.8119, 0.5451, 0.5769], ["O", 0.8454, 0.776, 0.8783], ["La", 0.8323, 0.4815, 0.4309], ["O", 0.703, 0.7169, 0.7298], ["La", 0.8272, 0.6892, 0.2815], ["La", 0.1911, 0.9619, 0.6514], ["O", 0.6897, 0.7011, 0.5931], ["N", 0.9746, 0.8875, 0.4789], ["O", 0.13, 0.6841, 0.4342], ["La", 0.8751, 0.3352, 0.271], ["La", 0.6295, 0.6791, 0.8209], ["H", 0.1165, 0.4571, 0.2256], ["H", 0.1007, 0.3159, 0.201], ["H", 0.3095, 0.1188, 0.1997], ["H", 0.4947, 0.8514, 0.2023], ["H", 0.7665, 0.2719, 0.8246], ["H", 0.2539, 0.9729, 0.9304], ["H", 0.8467, 0.8099, 0.9138], ["H", 0.7281, 0.239, 0.8868]]}, "structure_after_r2scan": {"lattice_angstrom": [[10.97, 0.0, 0.0], [-5.485, 9.5, 0.0], [0.0, 0.0, 25.21]], "sites_fractional": [["W", 0.1689, 0.7107, 0.0628], ["S", 0.839, 0.3827, 0.9998], ["S", 0.8401, 0.3818, 0.1246], ["W", 0.347, 0.0577, 0.0625], ["S", 0.0057, 0.7164, 0.0003], ["S", 0.0049, 0.7168, 0.1252], ["W", 0.1723, 0.2174, 0.0611], ["S", 0.8392, 0.8832, 0.998], ["S", 0.8387, 0.8834, 0.1258], ["W", 0.3368, 0.5515, 0.062], ["S", 0.0051, 0.2176, 0.999], ["S", 0.004, 0.2148, 0.1216], ["W", 0.5072, 0.8824, 0.0632], ["S", 0.1737, 0.5514, 0.9985], ["S", 0.1731, 0.5496, 0.1254], ["W", 0.511, 0.3832, 0.062], ["S", 0.1726, 0.0492, 0.0008], ["S", 0.1708, 0.049, 0.1225], ["W", 0.6793, 0.7188, 0.0618], ["S", 0.3418, 0.3857, 0.0003], ["S", 0.3403, 0.3835, 0.1234], ["W", 0.8391, 0.0456, 0.0611], ["S", 0.508, 0.7172, 0.0001], ["S", 0.509, 0.7139, 0.1237], ["W", 0.6701, 0.2179, 0.0622], ["S", 0.3394, 0.8828, 0.0032], ["S", 0.3379, 0.884, 0.1238], ["W", 0.8397, 0.5495, 0.0627], ["S", 0.5077, 0.2185, 0.9984], ["S", 0.5093, 0.2201, 0.1259], ["W", 0.9987, 0.8797, 0.0621], ["S", 0.6752, 0.5503, 0.9993], ["S", 0.6746, 0.5507, 0.1248], ["W", 0.0092, 0.3884, 0.0617], ["S", 0.6718, 0.0491, 0.0002], ["S", 0.6756, 0.0515, 0.1241], ["O", 0.3296, 0.7681, 0.5481], ["O", 0.372, 0.3509, 0.479], ["O", 0.2987, 0.4938, 0.5741], ["O", 0.0955, 0.6773, 0.8742], ["La", 0.8708, 0.9233, 0.5611], ["La", 0.6203, 0.9035, 0.3132], ["La", 0.4784, 0.8527, 0.4662], ["O", 0.8242, 0.3532, 0.6159], ["N", 0.6674, 0.2182, 0.7354], ["La", 0.5245, 0.8935, 0.6115], ["La", 0.1942, 0.2554, 0.6025], ["La", 0.4652, 0.2025, 0.5131], ["O", 0.7138, 0.5697, 0.4823], ["La", 0.9012, 0.641, 0.7153], ["La", 0.8569, 0.9449, 0.7116], ["N", 0.723, 0.0327, 0.6746], ["N", 0.3307, 0.8257, 0.7997], ["La", 0.5263, 0.5573, 0.6722], ["O", 0.1487, 0.3623, 0.6724], ["O", 0.5779, 0.5668, 0.2504], ["N", 0.9353, 0.471, 0.5065], ["N", 0.0529, 0.9076, 0.7335], ["La", 0.5136, 0.1211, 0.3789], ["La", 0.1058, 0.1373, 0.2871], ["O", 0.7294, 0.787, 0.3388], ["La", 0.5172, 0.56, 0.5307], ["O", 0.5079, 0.6641, 0.4483], ["O", 0.7716, 0.4631, 0.2624], ["O", 0.5544, 0.3518, 0.367], ["La", 0.1794, 0.5873, 0.6312], ["O", 0.064, 0.8881, 0.2868], ["La", 0.7712, 0.7711, 0.4279], ["O", 0.6478, 0.9899, 0.3973], ["O", 0.3143, 0.123, 0.2358], ["La", 0.3533, 0.2373, 0.8835], ["O", 0.6586, 0.2224, 0.458], ["O", 0.8119, 0.5716, 0.7976], ["O", 0.4226, 0.4654, 0.7563], ["La", 0.2165, 0.2321, 0.7508], ["O", 0.97, 0.1695, 0.7607], ["La", 0.3996, 0.4508, 0.3881], ["N", 0.0838, 0.0945, 0.3767], ["O", 0.6763, 0.4684, 0.685], ["La", 0.5631, 0.2317, 0.6488], ["La", 0.8036, 0.221, 0.5374], ["O", 0.1358, 0.1868, 0.8508], ["O", 0.0438, 0.7299, 0.6054], ["La", 0.9164, 0.1814, 0.3937], ["O", 0.4154, 0.9794, 0.6694], ["O", 0.6634, 0.9144, 0.5268], ["N", 0.359, 0.1574, 0.8021], ["O", 0.5637, 0.105, 0.5698], ["La", 0.3626, 0.5553, 0.251], ["N", 0.0651, 0.561, 0.7134], ["O", 0.8664, 0.1101, 0.3069], ["La", 0.1672, 0.9007, 0.8142], ["La", 0.1599, 0.4924, 0.4955], ["La", 0.5463, 0.9806, 0.751], ["O", 0.3233, 0.3512, 0.3015], ["La", 0.8557, 0.54, 0.8795], ["N", 0.0968, 0.3557, 0.2348], ["O", 0.2415, 0.0608, 0.5575], ["O", 0.0119, 0.0269, 0.6338], ["La", 0.2586, 0.8675, 0.2522], ["O", 0.4627, 0.8223, 0.2339], ["La", 0.1667, 0.5965, 0.3584], ["La", 0.1203, 0.8927, 0.3815], ["O", 0.7101, 0.9217, 0.8041], ["La", 0.9031, 0.1085, 0.8454], ["O", 0.8988, 0.6768, 0.3759], ["O", 0.331, 0.2152, 0.6704], ["La", 0.1471, 0.1407, 0.47], ["La", 0.5873, 0.3529, 0.7767], ["O", 0.917, 0.3778, 0.3591], ["O", 0.403, 0.6288, 0.8481], ["O", 0.319, 0.0236, 0.4477], ["La", 0.3295, 0.7612, 0.8868], ["O", 0.1626, 0.4021, 0.4124], ["N", 0.0143, 0.2067, 0.5259], ["La", 0.2696, 0.6, 0.7629], ["La", 0.1537, 0.8264, 0.5164], ["O", 0.3913, 0.6379, 0.3355], ["La", 0.5269, 0.3372, 0.2709], ["O", 0.5806, 0.4254, 0.8661], ["O", 0.3201, 0.8992, 0.3387], ["O", 0.3915, 0.6911, 0.6805], ["O", 0.552, 0.3882, 0.5773], ["O", 0.1578, 0.6351, 0.2694], ["O", 0.6086, 0.1499, 0.2941], ["O", 0.3001, 0.9908, 0.8999], ["La", 0.9035, 0.2942, 0.6987], ["N", 0.7994, 0.2772, 0.8514], ["La", 0.8171, 0.5446, 0.5728], ["O", 0.8447, 0.7685, 0.8769], ["La", 0.8018, 0.4593, 0.4265], ["O", 0.6954, 0.7109, 0.7292], ["La", 0.8244, 0.6859, 0.2853], ["La", 0.193, 0.959, 0.6537], ["O", 0.698, 0.7021, 0.5981], ["N", 0.9807, 0.8864, 0.4817], ["O", 0.2095, 0.7081, 0.4415], ["La", 0.847, 0.3078, 0.2722], ["La", 0.6258, 0.672, 0.8192], ["H", 0.0971, 0.4471, 0.2257], ["H", 0.0749, 0.3028, 0.1998], ["H", 0.2888, 0.128, 0.1995], ["H", 0.5123, 0.8639, 0.2013], ["H", 0.7633, 0.2534, 0.8128], ["H", 0.231, 0.9486, 0.9278], ["H", 0.8531, 0.8077, 0.9119], ["H", 0.7092, 0.2151, 0.873]]}, "definitions": "The barrier for holes is the channel's valence edge less the insulator's, and that for electrons is the insulator's conduction edge less the channel's. By our own rule, the glass's valence edge passes over one filled level for every 20 anions, which in oxides usually puts it 0.2 to 0.7 eV under the highest, and with nitrogen can put it further. Its conduction edge passes over up to as many empty levels that are spread over fewer than ten atoms.", "notes_on_the_results": {"why_null": "Most of this design's stacks have no gap, so charge can cross their interfaces and pin the line-up. The mean barriers are left null, as are those of each stack with no gap."}, "run_times": ["r²SCAN and HSE06 on the channel in our DFT code, 2 runs (3 to 12 atoms): 22 to 28 s each on 16 vCPUs (AMD EPYC, Intel Xeon).", "melt, quench and vibrations of the glass with PET-MAD, 6 runs (92 atoms): 1,346 to 2,414 s each on 4 vCPUs (AMD EPYC).", "r²SCAN relaxation of the glass in our DFT code, 6 runs (92 atoms): 142 to 926 s each on 16 vCPUs (AMD EPYC, Intel Xeon).", "levels of the glass in our DFT code, once with HSE06 and twice with dielectric-dependent PBE0, 6 runs (92 atoms): 283 to 610 s each on 16 vCPUs (AMD EPYC, Intel Xeon).", "melt and quench of the film with PET-MAD, 16 runs (111 atoms): 1,214 to 1,826 s each on 4 vCPUs (AMD EPYC).", "relaxation of the sheet on the film with PET-MAD and D3, 16 runs (147 atoms): 269 to 504 s each on 4 vCPUs (AMD EPYC).", "r²SCAN+rVV10 relaxation of the stack in our DFT code, 16 runs (147 atoms): 82 to 388 s each on 16 vCPUs (AMD EPYC, Intel Xeon)."]}